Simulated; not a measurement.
{"formula": "VCrCo6", "space_group": "P-6m2", "property": "magnetic moments under pressure", "method": {"name": "r²SCAN, from cells of slightly less and more volume with the shape and atoms relaxed, at 0 K", "program": "dft", "known_error": "In our tests of r²SCAN on three strongly magnetic metals, the net moment's fall with pressure was within 12% of the measured one in two of them, but three times too small in YFe₂, and in 29 crystals whose d ln m/d ln V was 1 or more, another meta-GGA found no magnetic order in half, and typically differed by a factor of two in the rest."}, "notes": ["The remaining notes are on the crystal's structure and ground state.", "r²SCAN puts the magnetic metals Cr, Fe and Co too low in energy beside many of their compounds, so one that has been made can seem unstable, most of all where that element is among its competing phases.", "r²SCAN can give a metal moments that are too large, or that the real one lacks, and can choose the wrong order."], "values": {"log_moment_slope_with_log_volume": 2.16, "hydrostatic_bulk_modulus_GPa": 179}, "structure": {"cell": {"a": 5, "c": 4.046}, "sites": [["V", "1a", 0, 0, 0], ["Cr", "1d", "1/3", "2/3", 0.5], ["Co", "3j", 0.5022, 0.4978, 0], ["Co", "3k", 0.8289, 0.1711, 0.5]], "relaxed_in": "r²SCAN", "starting_structure": "a calculated one, made by putting other elements into a structure from the Materials Project or the Crystallography Open Database and relaxing it with the learned potential PET-OMat"}, "ground_state": {"method": "r²SCAN", "program": "dft", "energy_above_hull_meV_per_atom": 95, "magnetic_order": "ferrimagnetic"}, "notes_on_the_results": {"notes": ["With 2% less and more volume (steps of 0.02 in ln V), and the shape and atoms relaxed, in the same magnetic order, the pressure changes by +3.71 and −3.46 GPa, which is a bulk modulus of 179 GPa. Each 1% of volume changes a by 0.31% and c by 0.38%.", "The integral of the spin density's size, which is 1.67 μB per atom, changes by −4.54% when squeezed and by +4.11% when stretched, so d ln m/d ln V is 2.16. The net moment changes by −0.124 and +0.089 μB per formula unit."]}, "run_times": {"this_property": ["r²SCAN relaxation in a fixed cell, 7 runs (8 atoms, 1,200 k-points, spin-polarised): from 16 s (1 step) to 24 s (3 steps) on 16 vCPUs (AMD EPYC), summing to 2.4 min."]}}